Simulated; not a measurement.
{"formula": "TaIr2Zn", "space_group": "Pmmm", "property": "orbital make-up of the electronic states", "method": {"name": "r²SCAN, with Löwdin's projections of the states", "program": "our DFT code", "known_error": "In our tests on 61 crystals, our DFT code and VASP agreed within 0.05 eV on a centre and 1 point on a share nine times in ten, but another choice of orbitals often changes a share by 10 to 60% of itself, and typically moves a centre by 0.1 eV, or by 0.3 for an early metal's d and 0.7 for a metal's p."}, "notes": ["Our DFT code projects the states on free atoms' orbitals, made orthogonal by Löwdin's method, and our own script averages over energy, so counts and shares are approximate.", "A shell's centre is the mean energy of the middle 80% of its filled states, over all its element's atoms, and its marks are the means around their 10% and 90% points. Its count includes its share of the bonds, so a formally empty shell has one too.", "In our tests against measurement (in arXiv:1505.05245 and arXiv:2007.11150), r²SCAN put the d states of Zn and Cd 1.6 to 3.2 eV too high.", "Energies are from the Fermi level, and states are counted down to −12 eV, or −17 for Ta 5d and Zn 3d. A shell may have gaps between its marks, so its centre is a mean and needn't be a level. Weight in a distant band can pull a mark far out, and the centre too.", "Densities of states are of both spins, and are converged to about 5%, except beside narrow peaks and in dips. Those at the Fermi level are averaged over about 0.1 eV, so beside a steep edge they take in its tail.", "The rest of the states lies in shells that aren't named, such as most elements' outer s, or in no orbital, as between the atoms. Most metals' empty p shells aren't projected on, so their neighbours' counts and shares take in part of that weight.", "These states are calculated without spin–orbit coupling, which would split Ir 5d and Ta 5d."], "caution": "The crystal's structure or ground state is in some doubt; see the notes after the results.", "values": {"filled_shells": {"Ta 5d": {"electrons_per_atom": 3.9, "centre_eV": -3.75, "lower_mark_eV": -6.3, "upper_mark_eV": -0.9}, "Ir 5d": {"electrons_per_atom": 8.1, "centre_eV": -3.38, "lower_mark_eV": -5.9, "upper_mark_eV": -1.4}, "Zn 3d": {"electrons_per_atom": 9.9, "centre_eV": -7.61, "lower_mark_eV": -7.9, "upper_mark_eV": -6.5}}, "states_at_the_fermi_level_per_eV_per_atom": 0.41, "mean_states_per_eV_per_atom_in_ranges_from_the_fermi_level": {"−1.5 to 0 eV": 0.51, "−0.3 to 0 eV": 0.46, "0 to 0.3 eV": 0.38, "0 to 1.5 eV": 0.54}, "shares_at_the_fermi_level_percent": {"Ta 5d": 42, "Ir 5d": 40, "Zn 3d": 1, "the rest": 18}, "states_at_the_fermi_level_per_eV_per_atom_of_its_element": {"Ta 5d": 0.69, "Ir 5d": 0.32, "Zn 3d": 0.012}}, "structure": {"cell": {"a": 2.911, "b": 3.531, "c": 5.771}, "sites": [["Ta", "1a", 0, 0, 0], ["Ir", "2t", 0.5, 0.5, 0.2573], ["Zn", "1c", 0, 0, 0.5]], "relaxed_in": "r²SCAN", "starting_structure": "a calculated one from the Alexandria database"}, "ground_state": {"method": "r²SCAN", "program": "our DFT code", "energy_above_hull_meV_per_atom": 59, "magnetic_order": "none"}, "notes_on_the_results": {"notes": ["Within 1.5 eV of the Fermi level the density of states, per eV and atom and averaged over about 0.1 eV, is highest (0.96) at +1.25 eV. Within 1.5 eV of the Fermi level it is lowest (0.29) at −0.50 eV.", "The remaining notes are on the crystal's structure and ground state.", "The crystal lies 59 meV per atom above another structure of this formula, one from Alexandria in space group I4/mmm."]}, "run_times": {"this_property": ["Our DFT code, r²SCAN single point with density of states (4 atoms, 720 k-points, 5,016-point k-mesh for the density of states): 83 s on 4 vCPUs (Intel Xeon)."]}}